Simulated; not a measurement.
{"formula": "TiFeCoGa", "space_group": "F-43m", "property": "band gap", "method": {"name": "HSE06, without phonons or spin–orbit coupling, but for the values that name the coupling", "program": "dft", "known_error": "In our tests on eight compounds of Cr, Fe, Co or Ni without moments, HSE06's gap was always wider than the measured one, by 0.5 to 2.3 eV, about as much as it lay above plain r²SCAN's."}, "notes": ["The change that spin–orbit coupling makes to the gap is from HSE06 made self-consistent with it.", "The remaining notes are on the crystal's structure and ground state.", "r²SCAN puts the magnetic metals Cr, Fe and Co too low in energy beside many of their compounds, so one that has been made can seem unstable, most of all where that element is among its competing phases."], "values": {"band_gap_eV": 1.04, "gap_type": "direct", "valence_top_at": "Γ", "conduction_bottom_at": "Γ", "least_direct_gap_eV": 1.04, "band_gap_with_spin_orbit_eV": 1.01, "least_direct_gap_with_spin_orbit_eV": 1.01}, "structure": {"cell": {"a": 5.758}, "sites": [["Ti", "4a", 0, 0, 0], ["Fe", "4c", 0.25, 0.25, 0.25], ["Co", "4d", 0.75, 0.75, 0.75], ["Ga", "4b", 0.5, 0.5, 0.5]], "relaxed_in": "r²SCAN", "starting_structure": "a calculated one from the Materials Project"}, "ground_state": {"method": "r²SCAN", "program": "dft", "energy_above_hull_meV_per_atom": 43, "band_gap_eV": 0.09, "magnetic_order": "none"}, "run_times": {"this_property": ["HSE06 single point with band energies (4 atoms, 7×7×7 k-mesh, bands at 3 k-points): 17 s on 16 vCPUs (AMD EPYC).", "r²SCAN+SOC single point with band energies (4 atoms, 8×8×8 k-mesh, with a search for the band edges over many further k-points): 12 s on 4 vCPUs (AMD EPYC).", "HSE06+SOC single point with band energies (4 atoms, 7×7×7 k-mesh, bands at 1 k-point): 2.0 min on 16 vCPUs (AMD EPYC).", "Together these used 37 vCPU-minutes."]}}